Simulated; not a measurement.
{"material": "amorphous Al₄₆Lu₃₈Hf₁₆ oxide", "nominal_atomic_percent": {"Al": 17.83, "Hf": 6.2, "Lu": 14.73, "O": 61.24}, "how_its_cells_were_made": "The learned potential PET-MAD-S 1.6 cooled 6 melts of about 98 atoms (starting temperature 3400 to 4100 K) at 75 to 90 K/ps, with its pressure corrected to DFT's, to 45% of their starting temperature, and then to 300 K in a few ps. VASP, in r²SCAN+rVV10 without spin, then relaxed each glass's atoms and volume at 0 K. Springs kept the hot anions from pairing. So fast a quench leaves more disorder than a real glass has, and the composition may really crystallise or unmix.", "cell": "Number 1 of 6. One cell's values scatter about the glass's.", "atoms_in_the_cell": {"Al": 18, "Hf": 6, "Lu": 14, "O": 60}, "structure": {"method": "A learned potential's quench, last relaxed in r²SCAN+rVV10 by our DFT code.", "cubic_cell_side_angstrom": 10.57, "positions_angstrom": {"Al": [[0.14, 0.16, 6.52], [1.77, 7.98, 0.46], [7.47, 4.4, 0.83], [6.71, 9.84, 3.64], [4.65, 7.9, 4.87], [0.08, 5.69, 0.45], [8.19, 3.33, 3.58], [5.48, 4.85, 3.1], [0.24, 7.61, 8.43], [5.33, 7.01, 7.81], [2.54, 8.05, 6.74], [2.69, 3.83, 2.06], [6.51, 8.9, 9.94], [2.83, 10.55, 4.71], [5.27, 2.48, 4.88], [6.83, 5.89, 5.23], [3.38, 5.25, 4.87], [5.71, 2.02, 1.79]], "Hf": [[1.95, 0.57, 1.73], [7.84, 8.63, 6.54], [3.23, 2.4, 6.82], [7.82, 1.25, 6.22], [3.79, 2.04, 10.08], [1.66, 6.48, 2.96]], "Lu": [[4.38, 6.17, 0.39], [5.95, 3.84, 8.17], [10.05, 2.94, 8.14], [10.18, 5.95, 5.62], [2.24, 5.04, 8.71], [0.46, 2.87, 4.55], [7.36, 1.05, 9.46], [1.63, 10.38, 9.06], [5.04, 10.12, 7.32], [10.29, 9.4, 3.86], [8.61, 0.47, 1.65], [10.48, 2.97, 1.03], [4.48, 9.41, 1.64], [8.32, 6.01, 8.51]], "O": [[0.77, 8.63, 9.7], [2.81, 9.98, 3.1], [10.01, 6.49, 9.6], [3.9, 8.17, 7.92], [0.52, 7.51, 4.26], [9.74, 1.85, 6.02], [3.06, 7.5, 1.88], [8.35, 9.51, 3.18], [5.23, 6.16, 4.43], [0.58, 4.12, 9.78], [1.14, 0.43, 5.02], [7.27, 4.6, 9.68], [1.44, 6.67, 7.42], [9.13, 1.82, 10.48], [9.53, 2.21, 2.96], [2.6, 9.61, 0.46], [5.8, 2.3, 10.4], [3.55, 5.09, 3.0], [3.79, 3.38, 8.47], [5.46, 10.27, 9.44], [5.37, 8.72, 3.49], [4.22, 3.91, 5.66], [9.2, 4.76, 1.09], [7.03, 4.66, 3.98], [5.0, 3.03, 3.14], [9.39, 7.72, 7.41], [2.27, 6.44, 10.23], [9.29, 9.93, 5.79], [5.54, 1.95, 6.72], [6.83, 7.79, 8.55], [6.02, 5.25, 1.48], [9.51, 4.82, 7.28], [3.49, 3.81, 0.5], [7.84, 2.48, 7.88], [9.51, 4.3, 4.44], [3.6, 9.32, 5.67], [0.47, 7.21, 1.48], [1.59, 4.94, 4.61], [4.07, 1.15, 1.35], [0.08, 0.83, 8.14], [1.19, 4.82, 1.77], [5.81, 7.96, 6.26], [8.17, 7.01, 5.25], [1.79, 1.56, 10.49], [7.32, 2.94, 1.89], [5.48, 7.99, 0.42], [3.73, 1.43, 5.02], [1.24, 9.27, 7.1], [3.34, 0.84, 8.14], [6.5, 5.54, 6.97], [1.77, 2.44, 2.64], [7.37, 10.35, 7.67], [6.33, 0.41, 2.32], [1.47, 3.22, 6.89], [7.83, 9.84, 0.04], [4.65, 5.73, 8.85], [3.13, 6.96, 5.34], [6.68, 10.22, 5.35], [7.09, 2.24, 4.63], [0.13, 10.47, 2.01]]}}, "density": {"method": "The volume that VASP's r²SCAN+rVV10 gave after the learned potential's quench.", "known_error": "It was 4% from the measured density (root mean square) in 45 oxide glasses and dense films.", "g_per_cm3": 6.98}, "thermal_conductivity": {"method": "Calculated by the harmonic theory of Allen and Feldman, in r²SCAN+rVV10 without spin, by our plane-wave PAW DFT code. That relaxed the cell's atoms again at its volume, to 0.003 eV/Å, and found its force constants by perturbation theory, at 500 eV and Γ. They were interpolated to 4×4×4 wavevectors, with the long-ranged forces of the Born charges. A mode's diffusivity sums its couplings to the others by the heat flux, and we gave that sum's delta function a Gaussian's standard deviation of 1.3 meV, which is four spacings of the lower half of the modes. The modes have Bose–Einstein statistics, and the structure is frozen at every temperature. Anharmonicity, the long free paths of sound waves, any electrons' heat and a film's interfaces are left out.", "known_error": "It usually reads low, and it failed its check on films. For about 55 bulk oxide glasses at room temperature, it gave a median 0.8 of the measured value, and 0.65 to 1.1 for eight in ten. About a quarter of those were measured as diffusivities, which we multiplied by our own heat capacities. For 19 oxide and nitride films the median was 0.8 too, but that range was 0.5 to 1.6, and it predicted the changes between one laboratory's films no better than assuming none. In–Zn and In–Ga–Zn oxides read 0.45 to 0.75, and no oxide of Hf or Zr could be checked. Other temperatures are nearly unchecked, and the cold values can be much lower still, as Si₃N₄'s was at 100 K.", "at_300_k_w_per_m_k": 0.814, "along_x_y_and_z_at_300_k_w_per_m_k": [0.834, 0.82, 0.787], "by_temperature_w_per_m_k": {"100 K": 0.356, "150 K": 0.518, "200 K": 0.647, "250 K": 0.743, "300 K": 0.814, "400 K": 0.904, "500 K": 0.955, "600 K": 0.986}}, "dielectric_response": {"method": "Perturbation theory in r²SCAN+rVV10 by our DFT code, on a shifted 2×2×2 mesh, with the ions' part from the harmonic modes at Γ. One soft mode can dominate that part in a cell.", "known_error": "These weren't themselves checked against measurements. In 356 oxide cells both constants were a median 2% above those of a method in VASP, whose static constant erred by about 25% against measured oxides. That one was 1.6 to 1.8 times too high for five of nine films with much La or Zr, and only 0.4 to 0.6 of the four highest measured constants, those of Nb₂O₅, SrTa₂O₆, LaLuO₃ and a bismuth borate.", "electronic_dielectric_constant": 3.53, "static_dielectric_constant": 14.4, "mean_born_charges_e": {"Al": 2.86, "Hf": 4.56, "Lu": 3.61, "O": -2.16}}, "run_times": ["r²SCAN+rVV10 relaxation, perturbation theory with a field and Allen–Feldman sums in our DFT code (98 atoms): 580 s on 16 vCPUs (AMD EPYC)."]}